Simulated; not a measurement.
{"material": "amorphous SiO₂/largely crystalline HfO₂ with an oxide layer of 50% Ho and 50% Tl", "family": "dipole layers between amorphous silica and largely crystalline hafnia", "design": {"dopant": "Ho", "codopant": "Tl", "share": 50}, "added_cations_1e14_per_cm2": {"Ho": 3.63, "Tl": 3.63}, "method": "Learned potentials made this structure. NEP89 quenched the two films, and PET-MAD relaxed them, and then, with every mass set to 25 u, melted the middle of the stack at 5000 K, held it at 3200 K for 4.5 ps, cooled it to 1400 K in 9 ps and then to 100 K, and relaxed it. r²SCAN in our DFT code at 500 eV (PAW, Γ point, dipole correction) then relaxed it for up to 12 steps, towards 0.12 eV/Å. Atoms tagged 0 stayed where the potentials put them, and those tagged 2 moved as one body. The undoped stacks' and crystalline oxides' values were calculated beforehand in our DFT code, with the same PAW files. A threshold shift is the vacuum step of a blank, which is the same stack with a layer of HfO₂, less this stack's. The learned potential is poor for open 4f shells, so it melted Y in place of Ho, and only the DFT relaxation tells the two apart. There Ho is trivalent, with its 4f electrons held in the core, so their levels are left out of the gap.", "check_against_measurements": "This method missed its check: for six elements, differences between mean shifts were 0.32 V off, where 0.25 was allowed and predicting no change gives 0.44. That supports a large change's direction, and not its size. The other quantities are unchecked. No measured shift was compared for Ho. No measured shift was compared for Tl.", "limits": "There is no silicon channel, gate metal or fixed charge, and the layer was put at the interface by hand. The potentials have no explicit long-range electrostatics. PET-MAD's energies favour large dipoles more than r²SCAN's do, so it probably exaggerates differences between layers. The slab's free faces can set its gap. The melt's height is fixed by an assumed volume for each oxide, which the added thickness mostly repeats.", "note": "This is one small glass. Its step scatters from glass to glass by 0.6 to 1.2 V, depending on the layer, so only the mean of many is a prediction. A state's shares are as our DFT code divides it among the atoms, and another division would give other shares.", "caution": "Some of these results are doubtful; see the notes after them.", "zero_of_the_shifts": "The blank only adds HfO₂ to HfO₂, which should shift nothing, yet its vacuum step lies 0.26 ± 0.05 V from that of the stack with no layer, for an unknown cause. So the zero of these shifts is unsure by about that much, and those from the blank were mostly more negative than the measured ones.", "threshold_shift_of_all_cells_V": {"mean": -0.807, "standard_error": 0.076, "cells": 126, "mean_from_the_stack_with_no_layer": -0.536}, "r2SCAN": {"vacuum_step_hafnia_less_silica_eV": -0.645, "slab_gap_eV": 2.951, "highest_filled_state_shares": {"O": 0.66, "Si": 0.0, "Hf": 0.02, "Tl": 0.29, "Ho": 0.03}, "lowest_empty_state_shares": {"O": 0.29, "Si": 0.01, "Hf": 0.02, "Tl": 0.66, "Ho": 0.02}, "threshold_shift_V": -1.261, "largest_force_left_eV_per_angstrom": 0.309, "dopants": {"Ho": {"effective_coordination_number": 5.39, "oxygen_bond_angstrom": 2.25, "share_of_its_oxygens_on_Si": 0.55, "share_of_its_oxygens_on_Hf": 0.7}, "Tl": {"effective_coordination_number": 3.44, "oxygen_bond_angstrom": 2.683, "share_of_its_oxygens_on_Si": 0.73, "share_of_its_oxygens_on_Hf": 0.4}}, "Si_O_Si_bridges": 40, "oxygens_on_one_Si": 16, "O_O_bonds": 0}, "structure_from_the_learned_potentials": {"cell_angstrom": [10.5, 10.5, 29.0], "elements": "O O O O O Si O Si O O O O Si O Si O Si O Si O O O O Si O Si Si Si O Si O O O Si O Si Si O Si Si O O Si O O Si O Si O O O O O O O Si Si O O O O Si O O O O O O Si O O Si O Hf O O O O Hf Hf O O Hf O O Hf O O Hf O Hf O O O O O Hf O Hf O O O O O O O Hf O O O Hf Hf Hf O O Hf O Hf Hf O O O Hf Hf Hf O O O O O O Hf Hf Hf O O Hf O O O O O O Hf Tl Tl O Tl Ho O Ho O Ho O O O Ho O O Tl", "tags": "0001011101010110011000000001011011100000001011011100110001011111101111011222212112112211212122221211222212212112211212122211112221121112111112121111111111111111", "positions_angstrom": [[1.98, 3.914, 7.888], [7.871, 2.614, 8.006], [5.545, 5.747, 6.51], [5.501, 8.287, 10.474], [4.013, 0.08, 5.93], [1.424, 1.556, 11.854], [3.709, 3.632, 10.562], [0.802, 4.507, 11.559], [9.98, 6.447, 5.128], [7.828, 3.379, 12.556], [4.756, 4.007, 8.278], [5.661, 1.804, 9.779], [0.583, 4.335, 8.618], [7.131, 9.995, 9.465], [3.975, 7.964, 10.934], [0.914, 9.46, 8.868], [7.845, 2.907, 6.391], [0.1, 0.908, 12.491], [2.276, 10.178, 9.423], [8.814, 4.104, 5.87], [8.344, 1.584, 5.556], [6.611, 7.559, 8.187], [1.002, 4.284, 5.474], [5.262, 9.753, 6.546], [1.362, 9.98, 6.354], [8.335, 0.04, 6.078], [10.143, 5.045, 5.969], [6.614, 2.175, 16.129], [5.351, 8.254, 5.923], [3.216, 5.995, 15.727], [0.944, 2.942, 11.212], [2.798, 0.661, 8.182], [10.157, 4.889, 12.594], [6.871, 0.835, 10.387], [4.188, 9.278, 14.836], [9.176, 7.733, 5.767], [5.084, 4.227, 6.708], [10.095, 8.07, 7.063], [2.203, 3.553, 6.3], [0.196, 9.522, 7.419], [6.27, 3.27, 6.14], [4.989, 9.603, 8.133], [3.113, 8.492, 13.965], [9.394, 0.018, 7.333], [8.331, 1.627, 10.31], [5.088, 3.345, 9.733], [2.123, 1.965, 5.995], [3.68, 4.9, 11.604], [6.717, 0.439, 11.921], [6.117, 4.255, 10.572], [6.756, 10.362, 6.417], [8.835, 9.25, 5.149], [3.906, 6.336, 10.88], [3.714, 8.447, 12.43], [10.26, 2.956, 8.79], [2.582, 0.539, 6.582], [6.294, 7.138, 6.64], [3.072, 8.835, 9.906], [7.734, 7.048, 5.959], [4.574, 4.437, 12.899], [8.556, 4.245, 10.136], [7.499, 4.488, 11.408], [7.58, 5.986, 11.951], [2.192, 4.974, 12.236], [2.099, 0.625, 10.713], [10.331, 5.324, 7.571], [2.491, 1.838, 13.125], [0.719, 5.153, 10.03], [8.756, 2.846, 9.331], [1.64, 9.127, 14.016], [3.7, 4.014, 5.892], [6.069, 8.839, 9.074], [3.639, 5.763, 18.977], [1.728, 7.44, 22.344], [5.226, 0.757, 23.872], [10.478, 1.07, 22.045], [5.225, 3.564, 23.81], [6.696, 5.399, 18.593], [8.729, 2.19, 22.339], [7.064, 3.525, 19.504], [10.363, 7.704, 18.321], [1.726, 0.757, 23.867], [3.315, 3.879, 19.721], [1.454, 10.234, 19.311], [5.229, 8.817, 23.818], [5.229, 7.441, 22.348], [0.07, 2.818, 14.736], [8.744, 10.088, 19.582], [3.479, 10.106, 23.443], [10.396, 5.207, 18.221], [10.48, 10.108, 23.441], [8.69, 2.412, 20.176], [3.477, 1.072, 22.052], [8.728, 6.005, 23.869], [5.223, 6.004, 23.871], [6.982, 8.849, 21.866], [1.882, 1.446, 18.242], [10.478, 6.324, 22.049], [9.131, 4.006, 14.168], [5.26, 7.715, 20.177], [1.726, 6.004, 23.865], [3.477, 6.324, 22.049], [1.724, 3.564, 23.804], [6.977, 6.325, 22.056], [7.776, 2.509, 15.007], [3.471, 3.594, 21.854], [10.475, 4.853, 23.434], [6.944, 2.86, 17.567], [10.477, 8.844, 21.863], [2.683, 3.327, 17.916], [10.359, 3.642, 19.72], [3.474, 4.854, 23.435], [5.226, 2.19, 22.342], [1.963, 6.195, 16.746], [0.109, 2.55, 17.982], [6.979, 10.107, 23.447], [5.183, 3.047, 20.058], [1.726, 2.189, 22.336], [7.024, 9.091, 19.816], [1.731, 8.815, 23.813], [8.726, 3.566, 23.808], [10.473, 3.595, 21.851], [8.62, 6.395, 18.656], [1.572, 6.421, 18.762], [10.438, 9.068, 19.79], [2.227, 0.911, 16.297], [6.976, 3.598, 21.856], [6.978, 1.075, 22.058], [8.729, 8.816, 23.821], [6.47, 0.571, 16.387], [1.78, 7.807, 20.2], [6.976, 4.855, 23.44], [5.24, 6.801, 18.254], [3.729, 9.496, 19.738], [7.105, 7.894, 18.128], [8.732, 0.758, 23.869], [3.767, 3.125, 14.123], [1.739, 2.408, 20.198], [1.516, 4.944, 20.096], [2.828, 4.438, 15.215], [3.709, 0.679, 18.575], [3.486, 8.848, 21.862], [9.447, 5.212, 15.602], [8.729, 7.443, 22.349], [8.91, 0.374, 17.073], [9.098, 7.103, 10.341], [4.082, 8.588, 17.975], [6.355, 7.411, 13.656], [0.781, 4.111, 16.482], [3.047, 6.914, 14.405], [8.37, 1.097, 13.129], [9.285, 10.286, 14.541], [4.369, 10.432, 16.605], [8.68, 4.864, 19.932], [8.666, 7.571, 20.267], [5.126, 2.482, 15.379], [0.826, 0.575, 14.612], [5.519, 10.302, 20.015], [4.669, 6.184, 16.371], [10.014, 7.794, 14.365]]}, "structure_after_r2SCAN": {"cell_angstrom": [10.5, 10.5, 29.0], "elements": "O O O O O Si O Si O O O O Si O Si O Si O Si O O O O Si O Si Si Si O Si O O O Si O Si Si O Si Si O O Si O O Si O Si O O O O O O O Si Si O O O O Si O O O O O O Si O O Si O Hf O O O O Hf Hf O O Hf O O Hf O O Hf O Hf O O O O O Hf O Hf O O O O O O O Hf O O O Hf Hf Hf O O Hf O Hf Hf O O O Hf Hf Hf O O O O O O Hf Hf Hf O O Hf O O O O O O Hf Tl Tl O Tl Ho O Ho O Ho O O O Ho O O Tl", "tags": "0001011101010110011000000001011011100000001011011100110001011111101111011222212112112211212122221211222212212112211212122211112221121112111112121111111111111111", "positions_angstrom": [[1.98, 3.914, 7.888], [7.871, 2.614, 8.006], [5.545, 5.747, 6.51], [5.515, 8.281, 10.466], [4.013, 0.08, 5.93], [1.371, 1.596, 11.803], [3.674, 3.73, 10.577], [0.796, 4.545, 11.505], [9.98, 6.447, 5.128], [7.815, 3.263, 12.41], [4.756, 4.007, 8.278], [5.672, 1.887, 9.844], [0.583, 4.335, 8.618], [7.107, 10.031, 9.442], [3.995, 8.042, 10.99], [0.914, 9.46, 8.868], [7.845, 2.907, 6.391], [0.037, 0.962, 12.45], [2.274, 10.175, 9.421], [8.814, 4.104, 5.87], [8.344, 1.584, 5.556], [6.611, 7.559, 8.187], [1.002, 4.284, 5.474], [5.262, 9.753, 6.546], [1.362, 9.98, 6.354], [8.335, 0.04, 6.078], [10.143, 5.045, 5.969], [6.57, 2.474, 16.1], [5.351, 8.254, 5.923], [3.116, 6.311, 15.586], [0.89, 2.979, 11.159], [2.798, 0.661, 8.182], [10.088, 5.026, 12.418], [6.872, 0.861, 10.381], [4.337, 9.502, 14.786], [9.176, 7.733, 5.767], [5.084, 4.227, 6.708], [10.095, 8.07, 7.063], [2.203, 3.553, 6.3], [0.196, 9.522, 7.419], [6.27, 3.27, 6.14], [4.989, 9.603, 8.133], [3.172, 8.823, 13.921], [9.394, 0.018, 7.333], [8.345, 1.629, 10.289], [5.052, 3.414, 9.766], [2.123, 1.965, 5.995], [3.66, 4.912, 11.728], [6.747, 0.422, 11.906], [6.047, 4.384, 10.593], [6.756, 10.362, 6.417], [8.835, 9.25, 5.149], [3.912, 6.422, 11.146], [3.713, 8.777, 12.379], [10.26, 2.956, 8.79], [2.582, 0.539, 6.582], [6.294, 7.138, 6.64], [3.081, 8.837, 9.898], [7.734, 7.048, 5.959], [4.446, 4.32, 13.026], [8.484, 4.279, 10.089], [7.452, 4.466, 11.389], [7.582, 5.806, 12.251], [2.136, 4.984, 12.273], [2.055, 0.635, 10.697], [10.331, 5.324, 7.571], [2.379, 1.91, 13.086], [0.757, 5.192, 9.988], [8.751, 2.866, 9.325], [1.746, 9.527, 14.132], [3.7, 4.014, 5.892], [6.075, 8.842, 9.07], [3.513, 6.296, 18.814], [1.615, 7.978, 22.143], [5.112, 1.295, 23.67], [10.364, 1.609, 21.844], [5.111, 4.102, 23.608], [6.581, 5.88, 18.431], [8.615, 2.728, 22.138], [6.952, 4.041, 19.356], [10.243, 8.206, 18.126], [1.612, 1.296, 23.666], [3.221, 4.426, 19.555], [1.255, 10.789, 19.025], [5.116, 9.356, 23.617], [5.116, 7.979, 22.147], [-0.085, 3.135, 14.59], [8.616, 10.603, 19.338], [3.365, 10.644, 23.242], [10.261, 5.71, 18.002], [10.366, 10.646, 23.24], [8.6, 2.937, 19.978], [3.364, 1.61, 21.85], [8.615, 6.543, 23.668], [5.11, 6.542, 23.67], [6.868, 9.387, 21.665], [1.834, 2.017, 18.036], [10.364, 6.862, 21.848], [8.93, 4.286, 13.974], [5.148, 8.209, 19.984], [1.613, 6.542, 23.664], [3.364, 6.862, 21.848], [1.611, 4.103, 23.603], [6.864, 6.863, 21.855], [7.67, 2.762, 14.925], [3.358, 4.132, 21.653], [10.362, 5.392, 23.233], [6.879, 3.304, 17.453], [10.364, 9.383, 21.662], [2.661, 3.851, 17.752], [10.247, 4.164, 19.517], [3.36, 5.392, 23.234], [5.113, 2.728, 22.141], [1.852, 6.644, 16.553], [0.047, 3.081, 17.758], [6.866, 10.645, 23.246], [5.066, 3.543, 19.889], [1.613, 2.727, 22.134], [6.905, 9.607, 19.604], [1.618, 9.354, 23.612], [8.613, 4.104, 23.607], [10.359, 4.133, 21.65], [8.502, 6.897, 18.478], [1.441, 6.926, 18.554], [10.317, 9.589, 19.587], [2.336, 1.675, 15.952], [6.862, 4.136, 21.655], [6.864, 1.613, 21.857], [8.616, 9.355, 23.62], [6.499, 0.885, 16.474], [1.684, 8.357, 19.969], [6.862, 5.393, 23.239], [5.129, 7.282, 18.094], [3.602, 9.946, 19.527], [6.979, 8.369, 17.925], [8.619, 1.296, 23.668], [3.466, 3.159, 14.341], [1.653, 2.926, 19.975], [1.388, 5.474, 19.896], [2.684, 4.766, 15.157], [3.574, 1.098, 18.336], [3.373, 9.386, 21.66], [9.277, 5.569, 15.352], [8.616, 7.982, 22.148], [8.972, 0.855, 16.967], [9.17, 7.148, 10.902], [3.976, 9.043, 17.772], [6.19, 7.483, 14.264], [0.574, 4.603, 16.25], [3.04, 7.213, 14.242], [8.337, 1.206, 13.068], [9.266, 10.446, 14.538], [4.375, 10.876, 16.444], [8.583, 5.396, 19.769], [8.545, 8.109, 20.065], [5.032, 2.631, 15.424], [0.737, 0.91, 14.571], [5.376, 10.777, 19.807], [4.58, 6.528, 16.223], [10.063, 8.174, 14.071]]}, "notes_on_the_results": {"known_limit": "Where our DFT code holds a lanthanide's 4f shell in the core, it uses pslibrary's PAW files with an added f projector. That projector was set by agreement with VASP, so a repeat in VASP isn't wholly independent. "}, "run_times": ["melt and quench of 2 cells with the learned potential PET-MAD, 64 runs (160 atoms): 2,707 to 10,926 s each on 4 vCPUs (AMD EPYC, Intel Xeon).", "r²SCAN relaxation in our DFT code, 126 runs (160 atoms): 123 to 1,698 s each on 16 vCPUs (AMD EPYC, Intel Xeon).", "HSE06 single point in our DFT code, 4 runs (160 atoms): 469 to 783 s each on 16 vCPUs (AMD EPYC, Intel Xeon)."]}